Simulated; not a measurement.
{"series": "A free film of antipolar orthorhombic (Pbca) ZrO2 with (011) faces, at its crystal's own lattice, bare", "what_changes": "the thickness", "about": "These values are gathered from the members' own records, and the series may have further members that aren't given here. A pair of members is compared in the methods that have both. The methods disagree on it if two put it in opposite orders, each by more than any stated margin, and it's otherwise too close to tell if one is within that margin. Signs are counted likewise. A percentage is null where the mean size is within the margin. Agreement between methods doesn't show that they're right.", "quantities": [{"quantity": "the mean surface energy of its two faces, in J/m²", "methods_and_checks": ["Single points, in VASP unless another code is named, on r²SCAN+rVV10 structures that the learned potential PET-MAD searched, at 0 K with static nuclei. One-shot HSE06 is HSE06's energy and levels on r²SCAN+rVV10's orbitals, without self-consistency. r²SCAN+rVV10's bare surface energies, as means over Wulff shapes, against 17 measured on oxides, nearly all by calorimetry on powders: 28% off on average (our mark is 25%), and 7 are too large in size; the changes between them are 79% off (mark 50%), and 37 of 49 go the right way. This missed our marks. The measurements disagree too: monoclinic ZrO2 has 3.45 J/m² by its heat of solution (Radha et al., 2009), and 1.93 by that of adsorbing water (Drazin and Castro, 2015). r²SCAN+rVV10's shifts of the outer atoms, against 18 from diffraction on TiO2, Al2O3, MgO and ZnO: 64% off on average (our mark is 40%), and 12 are too large in size; 16 of 18 have the right sign. This missed our marks. A search with twice the effort, from another seed, found a lower form, by over 0.02 J/m², in 0 of 40 bare films that keep their phase. The largest gain was 0.00 J/m², or 0% of their mean surface energy. The records give the forms so found, but a film with no such start may have missed as much."], "members": [{"member": "3 layers", "note": "A film that we count as having left this phase is 0.22 J/m² lower in r²SCAN+rVV10. Any faces with which it leaves its phase are passed over, so its faces needn't be those that it has at other thicknesses. It was cut through a plane of cations, which left at least one face grooved or stepped, with its outer plane only partly filled. Its layers here are equal groups of cations in order of their heights as cut, and one may span two planes. It's so thin that our marks say little about its phase. Its cut leaves two unlike faces.", "r²SCAN+rVV10": 1.772, "r²SCAN": 1.534, "PBEsol": 1.43, "LDA": 1.675, "one-shot HSE06": 1.4, "HSE06": 1.399}, {"member": "5 layers", "note": "It was cut through a plane of cations, which left at least one face grooved or stepped, with its outer plane only partly filled. Its layers here are equal groups of cations in order of their heights as cut, and one may span two planes.", "r²SCAN+rVV10": 1.797, "r²SCAN": 1.538, "PBEsol": 1.447, "LDA": 1.708, "one-shot HSE06": 1.408}, {"member": "7 layers", "note": "It was cut through a plane of cations, which left at least one face grooved or stepped, with its outer plane only partly filled. Its layers here are equal groups of cations in order of their heights as cut, and one may span two planes.", "r²SCAN+rVV10": 1.804, "r²SCAN": 1.541, "PBEsol": 1.45, "LDA": 1.706, "one-shot HSE06": 1.414}, {"member": "8 layers", "note": "It was cut through a plane of cations, which left at least one face grooved or stepped, with its outer plane only partly filled. Its layers here are equal groups of cations in order of their heights as cut, and one may span two planes.", "r²SCAN+rVV10": 1.804, "r²SCAN": 1.54, "PBEsol": 1.448, "LDA": 1.704, "one-shot HSE06": 1.413}, {"member": "12 layers", "note": "It was cut through a plane of cations, which left at least one face grooved or stepped, with its outer plane only partly filled. Its layers here are equal groups of cations in order of their heights as cut, and one may span two planes.", "r²SCAN+rVV10": 1.804, "r²SCAN": 1.539, "PBEsol": 1.447, "LDA": 1.704, "one-shot HSE06": 1.411}], "agreement": {"margin": 0.02, "all methods": {"on_each_member's_sign": {"agree": 5, "disagree": 0}, "on_each_pair's_order": {"agree": 0, "disagree": 0, "too_close_to_tell": 10}}, "r²SCAN against r²SCAN+rVV10": {"on_each_member's_sign": {"agree": 5, "disagree": 0}, "on_each_pair's_order": {"agree": 0, "disagree": 0, "too_close_to_tell": 10}, "mean_difference": -0.258, "mean_absolute_difference_as_percent_of_the_mean_size": 14.4, "mean_absolute_difference_in_changes_between_members_as_percent_of_their_mean_size": null}, "PBEsol against r²SCAN+rVV10": {"on_each_member's_sign": {"agree": 5, "disagree": 0}, "on_each_pair's_order": {"agree": 0, "disagree": 0, "too_close_to_tell": 10}, "mean_difference": -0.352, "mean_absolute_difference_as_percent_of_the_mean_size": 19.6, "mean_absolute_difference_in_changes_between_members_as_percent_of_their_mean_size": null}, "LDA against r²SCAN+rVV10": {"on_each_member's_sign": {"agree": 5, "disagree": 0}, "on_each_pair's_order": {"agree": 4, "disagree": 0, "too_close_to_tell": 6}, "mean_difference": -0.0968, "mean_absolute_difference_as_percent_of_the_mean_size": 5.4, "mean_absolute_difference_in_changes_between_members_as_percent_of_their_mean_size": null}, "one-shot HSE06 against r²SCAN+rVV10": {"on_each_member's_sign": {"agree": 5, "disagree": 0}, "on_each_pair's_order": {"agree": 0, "disagree": 0, "too_close_to_tell": 10}, "mean_difference": -0.387, "mean_absolute_difference_as_percent_of_the_mean_size": 21.5, "mean_absolute_difference_in_changes_between_members_as_percent_of_their_mean_size": null}}}, {"quantity": "the film's energy over the compound's usual crystal, in meV per cation", "methods_and_checks": ["Single points, in VASP unless another code is named, on r²SCAN+rVV10 structures that the learned potential PET-MAD searched, at 0 K with static nuclei. One-shot HSE06 is HSE06's energy and levels on r²SCAN+rVV10's orbitals, without self-consistency. r²SCAN+rVV10's bare surface energies, as means over Wulff shapes, against 17 measured on oxides, nearly all by calorimetry on powders: 28% off on average (our mark is 25%), and 7 are too large in size; the changes between them are 79% off (mark 50%), and 37 of 49 go the right way. This missed our marks. The measurements disagree too: monoclinic ZrO2 has 3.45 J/m² by its heat of solution (Radha et al., 2009), and 1.93 by that of adsorbing water (Drazin and Castro, 2015). r²SCAN+rVV10's shifts of the outer atoms, against 18 from diffraction on TiO2, Al2O3, MgO and ZnO: 64% off on average (our mark is 40%), and 12 are too large in size; 16 of 18 have the right sign. This missed our marks. A search with twice the effort, from another seed, found a lower form, by over 0.02 J/m², in 0 of 40 bare films that keep their phase. The largest gain was 0.00 J/m², or 0% of their mean surface energy. The records give the forms so found, but a film with no such start may have missed as much."], "members": [{"member": "3 layers", "note": "A film that we count as having left this phase is 0.22 J/m² lower in r²SCAN+rVV10. Any faces with which it leaves its phase are passed over, so its faces needn't be those that it has at other thicknesses. It was cut through a plane of cations, which left at least one face grooved or stepped, with its outer plane only partly filled. Its layers here are equal groups of cations in order of their heights as cut, and one may span two planes. It's so thin that our marks say little about its phase. Its cut leaves two unlike faces.", "r²SCAN+rVV10": 1379.1, "r²SCAN": 1215.6, "PBEsol": 1137.1, "LDA": 1310.2, "one-shot HSE06": 1127.8, "HSE06": 1127.3}, {"member": "5 layers", "note": "It was cut through a plane of cations, which left at least one face grooved or stepped, with its outer plane only partly filled. Its layers here are equal groups of cations in order of their heights as cut, and one may span two planes.", "r²SCAN+rVV10": 847.6, "r²SCAN": 746.9, "PBEsol": 706.6, "LDA": 811.8, "one-shot HSE06": 702.3}, {"member": "7 layers", "note": "It was cut through a plane of cations, which left at least one face grooved or stepped, with its outer plane only partly filled. Its layers here are equal groups of cations in order of their heights as cut, and one may span two planes.", "r²SCAN+rVV10": 613.7, "r²SCAN": 546.0, "PBEsol": 517.3, "LDA": 586.9, "one-shot HSE06": 518.8}, {"member": "8 layers", "note": "It was cut through a plane of cations, which left at least one face grooved or stepped, with its outer plane only partly filled. Its layers here are equal groups of cations in order of their heights as cut, and one may span two planes.", "r²SCAN+rVV10": 539.4, "r²SCAN": 482.3, "PBEsol": 457.2, "LDA": 516.2, "one-shot HSE06": 460.6}, {"member": "12 layers", "note": "It was cut through a plane of cations, which left at least one face grooved or stepped, with its outer plane only partly filled. Its layers here are equal groups of cations in order of their heights as cut, and one may span two planes.", "r²SCAN+rVV10": 366.7, "r²SCAN": 334.6, "PBEsol": 318.4, "LDA": 352.9, "one-shot HSE06": 325.0}], "agreement": {"margin": 3.0, "all methods": {"on_each_member's_sign": {"agree": 5, "disagree": 0}, "on_each_pair's_order": {"agree": 10, "disagree": 0}}, "r²SCAN against r²SCAN+rVV10": {"on_each_member's_sign": {"agree": 5, "disagree": 0}, "on_each_pair's_order": {"agree": 10, "disagree": 0}, "mean_difference": -84.2, "mean_absolute_difference_as_percent_of_the_mean_size": 11.2, "mean_absolute_difference_in_changes_between_members_as_percent_of_their_mean_size": 13.1}, "PBEsol against r²SCAN+rVV10": {"on_each_member's_sign": {"agree": 5, "disagree": 0}, "on_each_pair's_order": {"agree": 10, "disagree": 0}, "mean_difference": -122.0, "mean_absolute_difference_as_percent_of_the_mean_size": 16.3, "mean_absolute_difference_in_changes_between_members_as_percent_of_their_mean_size": 19.1}, "LDA against r²SCAN+rVV10": {"on_each_member's_sign": {"agree": 5, "disagree": 0}, "on_each_pair's_order": {"agree": 10, "disagree": 0}, "mean_difference": -33.7, "mean_absolute_difference_as_percent_of_the_mean_size": 4.5, "mean_absolute_difference_in_changes_between_members_as_percent_of_their_mean_size": 5.3}, "one-shot HSE06 against r²SCAN+rVV10": {"on_each_member's_sign": {"agree": 5, "disagree": 0}, "on_each_pair's_order": {"agree": 10, "disagree": 0}, "mean_difference": -122.0, "mean_absolute_difference_as_percent_of_the_mean_size": 16.3, "mean_absolute_difference_in_changes_between_members_as_percent_of_their_mean_size": 20.8}}}, {"quantity": "the film's gap, in eV", "methods_and_checks": ["Single points, in VASP unless another code is named, on r²SCAN+rVV10 structures that the learned potential PET-MAD searched, at 0 K with static nuclei. One-shot HSE06 is HSE06's energy and levels on r²SCAN+rVV10's orbitals, without self-consistency. The crystals' ionisation energies in HSE06, one-shot or self-consistent, against 9 from photoemission on oxides and GaN: 7% off on average (our mark is 10%), and 3 are too large in size; the changes between them are 71% off (mark 50%), and 24 of 27 go the right way. This missed our marks. A search with twice the effort, from another seed, found a lower form, by over 0.02 J/m², in 0 of 40 bare films that keep their phase. The largest gain was 0.00 J/m², or 0% of their mean surface energy. The records give the forms so found, but a film with no such start may have missed as much. One-shot gaps are wider than self-consistent ones by 10% in TiO2, 32% in CeO2, and within 5% of them in our other compounds that had both."], "members": [{"member": "3 layers", "note": "A film that we count as having left this phase is 0.22 J/m² lower in r²SCAN+rVV10. Any faces with which it leaves its phase are passed over, so its faces needn't be those that it has at other thicknesses. It was cut through a plane of cations, which left at least one face grooved or stepped, with its outer plane only partly filled. Its layers here are equal groups of cations in order of their heights as cut, and one may span two planes. It's so thin that our marks say little about its phase. Its cut leaves two unlike faces.", "r²SCAN+rVV10": 3.63, "one-shot HSE06": 4.8, "HSE06": 4.7}, {"member": "5 layers", "note": "It was cut through a plane of cations, which left at least one face grooved or stepped, with its outer plane only partly filled. Its layers here are equal groups of cations in order of their heights as cut, and one may span two planes.", "r²SCAN+rVV10": 3.8, "one-shot HSE06": 5.01}, {"member": "7 layers", "note": "It was cut through a plane of cations, which left at least one face grooved or stepped, with its outer plane only partly filled. Its layers here are equal groups of cations in order of their heights as cut, and one may span two planes.", "r²SCAN+rVV10": 3.92, "one-shot HSE06": 5.14}, {"member": "8 layers", "note": "It was cut through a plane of cations, which left at least one face grooved or stepped, with its outer plane only partly filled. Its layers here are equal groups of cations in order of their heights as cut, and one may span two planes.", "r²SCAN+rVV10": 3.9, "one-shot HSE06": 5.11}, {"member": "12 layers", "note": "It was cut through a plane of cations, which left at least one face grooved or stepped, with its outer plane only partly filled. Its layers here are equal groups of cations in order of their heights as cut, and one may span two planes.", "r²SCAN+rVV10": 3.91, "one-shot HSE06": 5.12}], "agreement": {"margin": 0.05, "all methods": {"on_each_member's_sign": {"agree": 5, "disagree": 0}, "on_each_pair's_order": {"agree": 7, "disagree": 0, "too_close_to_tell": 3}}, "one-shot HSE06 against r²SCAN+rVV10": {"on_each_member's_sign": {"agree": 5, "disagree": 0}, "on_each_pair's_order": {"agree": 7, "disagree": 0, "too_close_to_tell": 3}, "mean_difference": 1.2, "mean_absolute_difference_as_percent_of_the_mean_size": 31.4, "mean_absolute_difference_in_changes_between_members_as_percent_of_their_mean_size": 14.5}}}, {"quantity": "the crystal's ionisation energy through the film's faces, as their mean, in eV", "methods_and_checks": ["Single points, in VASP unless another code is named, on r²SCAN+rVV10 structures that the learned potential PET-MAD searched, at 0 K with static nuclei. One-shot HSE06 is HSE06's energy and levels on r²SCAN+rVV10's orbitals, without self-consistency. The crystals' ionisation energies in HSE06, one-shot or self-consistent, against 9 from photoemission on oxides and GaN: 7% off on average (our mark is 10%), and 3 are too large in size; the changes between them are 71% off (mark 50%), and 24 of 27 go the right way. This missed our marks. A search with twice the effort, from another seed, found a lower form, by over 0.02 J/m², in 0 of 40 bare films that keep their phase. The largest gain was 0.00 J/m², or 0% of their mean surface energy. The records give the forms so found, but a film with no such start may have missed as much. One-shot gaps are wider than self-consistent ones by 10% in TiO2, 32% in CeO2, and within 5% of them in our other compounds that had both."], "members": [{"member": "3 layers", "note": "A film that we count as having left this phase is 0.22 J/m² lower in r²SCAN+rVV10. Any faces with which it leaves its phase are passed over, so its faces needn't be those that it has at other thicknesses. It was cut through a plane of cations, which left at least one face grooved or stepped, with its outer plane only partly filled. Its layers here are equal groups of cations in order of their heights as cut, and one may span two planes. It's so thin that our marks say little about its phase. Its cut leaves two unlike faces.", "r²SCAN+rVV10": 6.6, "one-shot HSE06": 7.36, "HSE06": 7.32}, {"member": "5 layers", "note": "It was cut through a plane of cations, which left at least one face grooved or stepped, with its outer plane only partly filled. Its layers here are equal groups of cations in order of their heights as cut, and one may span two planes.", "r²SCAN+rVV10": 7.08, "one-shot HSE06": 7.83}, {"member": "7 layers", "note": "It was cut through a plane of cations, which left at least one face grooved or stepped, with its outer plane only partly filled. Its layers here are equal groups of cations in order of their heights as cut, and one may span two planes.", "r²SCAN+rVV10": 7.07, "one-shot HSE06": 7.82}, {"member": "8 layers", "note": "It was cut through a plane of cations, which left at least one face grooved or stepped, with its outer plane only partly filled. Its layers here are equal groups of cations in order of their heights as cut, and one may span two planes.", "r²SCAN+rVV10": 7.07, "one-shot HSE06": 7.82}, {"member": "12 layers", "note": "It was cut through a plane of cations, which left at least one face grooved or stepped, with its outer plane only partly filled. Its layers here are equal groups of cations in order of their heights as cut, and one may span two planes.", "r²SCAN+rVV10": 7.08, "one-shot HSE06": 7.83}], "agreement": {"margin": 0.05, "all methods": {"on_each_member's_sign": {"agree": 5, "disagree": 0}, "on_each_pair's_order": {"agree": 4, "disagree": 0, "too_close_to_tell": 6}}, "one-shot HSE06 against r²SCAN+rVV10": {"on_each_member's_sign": {"agree": 5, "disagree": 0}, "on_each_pair's_order": {"agree": 4, "disagree": 0, "too_close_to_tell": 6}, "mean_difference": 0.752, "mean_absolute_difference_as_percent_of_the_mean_size": 10.8, "mean_absolute_difference_in_changes_between_members_as_percent_of_their_mean_size": 2.1}}}, {"quantity": "the mean surface stress, in N/m", "methods_and_checks": ["Single points, in VASP unless another code is named, on r²SCAN+rVV10 structures that the learned potential PET-MAD searched, at 0 K with static nuclei. One-shot HSE06 is HSE06's energy and levels on r²SCAN+rVV10's orbitals, without self-consistency. It hasn't been checked against measurements. A search with twice the effort, from another seed, found a lower form, by over 0.02 J/m², in 0 of 40 bare films that keep their phase. The largest gain was 0.00 J/m², or 0% of their mean surface energy. The records give the forms so found, but a film with no such start may have missed as much."], "members": [{"member": "3 layers", "note": "A film that we count as having left this phase is 0.22 J/m² lower in r²SCAN+rVV10. Any faces with which it leaves its phase are passed over, so its faces needn't be those that it has at other thicknesses. It was cut through a plane of cations, which left at least one face grooved or stepped, with its outer plane only partly filled. Its layers here are equal groups of cations in order of their heights as cut, and one may span two planes. It's so thin that our marks say little about its phase. Its cut leaves two unlike faces.", "r²SCAN+rVV10": 0.64}, {"member": "5 layers", "note": "It was cut through a plane of cations, which left at least one face grooved or stepped, with its outer plane only partly filled. Its layers here are equal groups of cations in order of their heights as cut, and one may span two planes.", "r²SCAN+rVV10": 1.53}, {"member": "7 layers", "note": "It was cut through a plane of cations, which left at least one face grooved or stepped, with its outer plane only partly filled. Its layers here are equal groups of cations in order of their heights as cut, and one may span two planes.", "r²SCAN+rVV10": 1.57}, {"member": "8 layers", "note": "It was cut through a plane of cations, which left at least one face grooved or stepped, with its outer plane only partly filled. Its layers here are equal groups of cations in order of their heights as cut, and one may span two planes.", "r²SCAN+rVV10": 1.54}, {"member": "12 layers", "note": "It was cut through a plane of cations, which left at least one face grooved or stepped, with its outer plane only partly filled. Its layers here are equal groups of cations in order of their heights as cut, and one may span two planes.", "r²SCAN+rVV10": 1.59}]}]}